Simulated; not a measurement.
{"formula": "SrRhGa", "space_group": "P4/nmm", "property": "Bader charges", "method": {"name": "r²SCAN, with Bader's analysis of the density", "program": "our DFT code", "known_error": "In our tests on over 100 crystals, our DFT code's and VASP's mean charges of an element differed by 0.01 e in the median, and by about 0.3 e at most, in perchlorates, where our DFT code's match a calculation with all the electrons."}, "notes": ["A Bader charge is not an oxidation state: in a salt it's usually smaller, and in an alloy it also counts how the atoms share the space.", "Our own script averages the atoms' charges, and gives any maximum of the density on a bond between two like atoms of a non-metal or metalloid to those atoms.", "Electrons between the atoms, as in an electride, count as an atom's unless the density has a maximum there."], "structure": {"origin_choice": 2, "cell": {"a": 4.398, "c": 7.42}, "sites": [["Sr", "2c", 0.25, 0.25, 0.3054], ["Rh", "2a", 0.75, 0.25, 0], ["Ga", "2c", 0.25, 0.25, 0.8369]], "relaxed_in": "r²SCAN", "starting_structure": "a calculated one from the Open Quantum Materials Database"}, "values": {"mean_charges_e": {"Sr": 1.3, "Rh": -0.88, "Ga": -0.41}, "mean_basin_volumes_Å3": {"Sr": 22.7, "Rh": 21.4, "Ga": 27.7}}, "ground_state": {"method": "r²SCAN", "program": "our DFT code", "energy_above_hull_meV_per_atom": 0, "magnetic_order": "none"}, "run_times": {"this_property": ["Our DFT code, r²SCAN single point with Bader charges (6 atoms, 640 k-points): 17 s on 4 vCPUs (AMD EPYC)."]}}